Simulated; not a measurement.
{"formula": "Zr2MnB2", "space_group": "P4/mbm", "property": "magnetic moments under pressure", "method": {"name": "r²SCAN, from cells of slightly less and more volume with the shape and atoms relaxed, at 0 K", "program": "dft", "known_error": "In our tests of r²SCAN on three strongly magnetic metals, the net moment's fall with pressure was within 12% of the measured one in two of them, but three times too small in YFe₂, and in 29 crystals whose d ln m/d ln V was 1 or more, another meta-GGA found no magnetic order in half, and typically differed by a factor of two in the rest."}, "notes": ["The remaining notes are on the crystal's structure and ground state.", "r²SCAN can give a metal moments that are too large, or that the real one lacks, and can choose the wrong order."], "caution": "Some of these results are doubtful; see the notes after them.", "values": {"log_moment_slope_with_log_volume": null, "hydrostatic_bulk_modulus_GPa": 90.3}, "structure": {"cell": {"a": 6.157, "c": 3.539}, "sites": [["Zr", "4g", 0.1809, 0.6809, 0], ["Mn", "2b", 0, 0, 0.5], ["B", "4h", 0.3957, 0.8957, 0.5]], "relaxed_in": "r²SCAN", "starting_structure": "a calculated one from the Alexandria database"}, "ground_state": {"method": "r²SCAN", "program": "dft", "energy_above_hull_meV_per_atom": 134, "magnetic_order": "antiferromagnetic"}, "notes_on_the_results": {"notes": ["With 2% less and more volume (steps of 0.02 in ln V), and the shape and atoms relaxed, in the same magnetic order, the pressure changes by +1.27 and −2.34 GPa, which is a bulk modulus of 90.3 GPa. Each 1% of volume changes a by 0.27% and c by 0.45%.", "The integral of the spin density's size, which is 0.81 μB per atom, changes by −9.77% when squeezed and by +4.40% when stretched. Those make no single slope, as where the spin state changes. The squeezed side alone gives a d ln m/d ln V of 4.88 and the stretched side 2.20, and neither counts as a result.", "The remaining notes are on the crystal's structure and ground state.", "In its magnetic order, a distortion strains the crystal by up to 0.6%, which is averaged out in the structure that is given."]}, "run_times": {"this_property": ["r²SCAN relaxation in a fixed cell, 8 runs (20 atoms, 350 k-points, spin-polarised): from 33 s (3 steps) to 2.6 min (4 steps) on 16 vCPUs, summing to 12 min."]}}